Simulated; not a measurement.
{"formula": "Mn3Fe4", "space_group": "I4/mmm", "property": "relaxed structure and formation energy", "method": {"name": "r²SCAN", "program": "dft", "known_error": "On magnetic metals in our tests, it missed measured formation enthalpies by 0.08 eV per atom and volumes by 2% on average. Its competing phases and elements may have used one too. Put on one zero, their energies agreed within 0.13 meV per atom in nine of ten, but about one magnetic run in fifty ended in another state."}, "notes": ["A learned potential took the relaxation's first steps, and DFT finished it. No distortion of lower symmetry was looked for, except any that an order of spins or orbitals brings, so the crystal may be unstable against one.", "The hull is built from a list of measured and predicted phases of these elements, in the same method. Most of those were relaxed by a learned potential and then loosely by DFT, which in a few left the potential's cell as it was.", "In our tests the cohesive energies of 22 transition metals missed by 0.4 eV per atom on average, and a compound carries its elements' errors in proportion.", "The states at the Fermi level are averaged over about 0.1 eV.", "A label such as Mn1 counts that element's sites, in the structure's order.", "The formation energy is relative to antiferromagnetic δ-Mn (lower in r²SCAN than its usual form) and ferromagnetic bcc Fe.", "Our list of phases has no other structure of this formula, so none was compared.", "r²SCAN puts the magnetic metals Cr, Fe and Co too low in energy beside many of their compounds, so one that has been made can seem unstable, most of all where that element is among its competing phases. In our tests, the formation energies of CoSb, Co₂P, Zr₂Co, HfCo₂, FeGe, FeSi and Cr₃Si lay about 0.1 to 0.2 eV per atom above measured ones, but those of Pt's alloys with Cr or Fe (CrPt₃, FePt, FePt₃ and Fe₃Pt) lay about as far below.", "r²SCAN can give a metal moments that are too large, or that the real one lacks, and can choose the wrong order.", "r²SCAN's large moments on Mn made several metals' volumes over 5% too large in our tests."], "caution": "Some of these results are doubtful; see the notes after them.", "structure": {"cell": {"a": 2.986, "c": 19.833}, "sites": [["Mn", "2a", 0, 0, 0], ["Mn", "4e", 0, 0, 0.2858], ["Fe", "4e", 0, 0, 0.1381], ["Fe", "4e", 0, 0, 0.4243]], "relaxed_in": "r²SCAN", "before_relaxation": {"source": "a calculated one from the Alexandria database", "space_group": "I4/mmm", "cell": {"a": 2.802, "c": 19.991}, "sites": [["Mn", "2a", 0, 0, 0], ["Mn", "4e", 0, 0, 0.2836], ["Fe", "4e", 0, 0, 0.1423], ["Fe", "4e", 0, 0, 0.4291]]}}, "values": {"formation_energy_eV_per_atom": 0.062, "energy_above_hull_meV_per_atom": 62, "cohesive_energy_eV_per_atom": 3.99, "band_gap_eV": 0.0, "states_at_fermi_level_per_eV_per_atom": 0.75, "unenhanced_sommerfeld_coefficient_mJ_per_K2_per_mol_of_atoms": 1.76, "density_g_per_cm3": 7.29, "volume_Å3_per_atom": 12.63, "magnetic_order": "ferrimagnetic", "kind_of_order_is_decided_in_this_method": false, "net_moment_μB_per_formula_unit": 3.8, "dimensions_of_bonding": 3, "is_polar": false, "nearest_neighbours_Å": {"Fe–Fe": 2.45, "Mn–Mn": 2.54, "Mn–Fe": 2.59}, "neighbours": {"Mn1": "10 Fe (8 at 2.59 and 2 at 2.74 Å) and 4 Mn at 2.99 Å", "Mn2": "8 Mn (4 at 2.54 and 4 at 2.99 Å) and 6 Fe (4 at 2.60, 1 at 2.75 and 1 at 2.93 Å)", "Fe1": "4 Fe at 2.45 Å and 6 Mn (4 at 2.60, 1 at 2.74 and 1 at 2.93 Å)", "Fe2": "9 Fe (4 at 2.45, 4 at 2.99 and 1 at 3.00 Å) and 5 Mn (4 at 2.59 and 1 at 2.75 Å)"}, "lowest_mixture_of_other_formulas": [{"formula": "Fe", "share_of_atoms": 0.571}, {"formula": "Mn", "share_of_atoms": 0.429}], "energy_above_that_mixture_meV_per_atom": 62}, "notes_on_the_results": {"notes": ["The magnetic order is undecided, since most of the net moment is that of Mn spins, alone or in chains or layers, on which the other spins' couplings largely cancel, and no order was obtained that differs only in that these alternate.", "In its magnetic order, a distortion shifts atoms by up to 0.02 Å, which is averaged out in the structure that is given."]}, "run_times": {"relaxation_and_ground_state": ["The learned potential PET-OMat, first guess at the structure, which DFT may not use (7 atoms): 10 s on 4 vCPUs (Intel Xeon).", "r²SCAN single point, 56 runs: from 5 s (7 atoms, 484 k-points, spin-polarised, light settings) to 78 s (14 atoms, 256 k-points, spin-polarised, light settings) on 4 vCPUs, summing to 19 min.", "r²SCAN single point, 7 runs (14 atoms, spin-polarised, light settings): from 7 s (324 k-points) to 22 s (288 k-points) on 16 vCPUs, summing to 88 s.", "r²SCAN single point, 2 runs (14 atoms, 324 k-points, spin-polarised, light settings): 3 s each on one H100 GPU.", "r²SCAN relaxation, 11 runs (spin-polarised): from 12 s (7 atoms, 484 k-points, 6 steps) to 85 s (7 atoms, 484 k-points, 8 steps) on 4 vCPUs, summing to 6.2 min.", "r²SCAN relaxation, 3 runs (spin-polarised): from 20 s (7 atoms, 400 k-points, 9 steps) to 30 s (14 atoms, 315 k-points, 11 steps) on 16 vCPUs (AMD EPYC), summing to 79 s.", "r²SCAN single point, 17 runs (7 atoms, spin-polarised, light settings): from 36 s to 15 min (both of those: 675 k-points) on 4 vCPUs, summing to 82 min.", "r²SCAN single point (14 atoms, 288 k-points, spin-polarised, light settings): 2.9 min on one H100 GPU.", "r²SCAN single point, with its SCF unconverged (14 atoms, 288 k-points, spin-polarised, light settings): 5.7 min on 4 vCPUs (Intel Xeon 6975P-C).", "r²SCAN single point with band energies (7 atoms, 1,152 k-points, bands at 218 k-points, spin-polarised): 1.7 min on 4 vCPUs (Intel Xeon Platinum 8488C).", "Together these used 8.3 vCPU-hours and 3.0 min of an H100."]}}